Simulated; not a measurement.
{"subject": "A step of wet etching: the Si–N bond of SiF₃–NHSiH₃, attacked in water by water, with 6 further water molecules", "context": "The cluster is a free molecule that stands for one site of silicon nitride, with no lattice to hold it. The etchant is met in rinses and every aqueous bath. Clusters and etchants are crossed systematically, so this needn't be a workable etch, and one step's rate isn't a film's etch rate.", "cluster_smiles": "F[Si:1](F)(F)[NH:2][SiH3]", "etchant_smiles": "[OH2:3]", "numbered_atoms": "1 is the centre, 2 leaves it, and 3 or an atom like it attacks. Protons on N, O, S and halogens are free to move, so the names are of the starting forms.", "total_charge": 0, "method": {"search": "A learned potential (OrbMol-v2), with a correction for the solvent that we fitted to DFT, searched at random for the complexes, intermediates and saddles, with protons passing directly or by way of the other molecules. It kept only paths on which the named etchant breaks the named bond, though a water may bind the centre too, and which leave the cluster's other bonds whole. So an attack by another of the molecules, on another bond or on a capping group may be faster. Most of that search ran on a quicker network that we taught to copy the potential, which then refined the lowest. All structures are closed shells, so no path by way of radicals, or of the solid's own electrons and holes, was searched.", "structures_and_vibrations": "B3LYP-D4 in PySCF, in a C-PCM continuum of water with SMD's radii (but at least 2 Å for metals), then converged the lowest candidates, followed each saddle downhill to both its ends by relaxations in short steps, and gave the vibrations, by differences of its forces. Its basis is def2-SVP on H to F, and def2-TZVP on heavier atoms without the main groups' f functions, with diffuse functions on N, chalcogens and halogens. Every structure, vibration and energy here is from DFT or beyond. ", "energies": "Final energies are single points by PySCF, in the def2-TZVPD basis with density fitting, in SMD's continuum of water at 25 °C, with SMD18's radii for Br and I and at least 2 Å for each metal. Elements past Kr have def2's scalar-relativistic core potentials, and there is no other relativity, no spin–orbit coupling and no counterpoise correction. The second continuum is C-PCM, with 1.2 times the van der Waals radii (1.32 Å for H, and at least 2.4 Å for metals) and no surface tensions. The values in a vacuum are on the same structures. There most ions with two or more negative charges don't bind their last electrons, which only the basis holds in. CCSD(T) is a composite estimate of its basis limit in a vacuum, with ωB97M-V's solvation energy added: Hartree–Fock in quadruple zeta, MP2's correlation extrapolated from triple and quadruple zeta (both by PySCF), and Psi4's DLPNO-CCSD(T) less its local MP2 in triple zeta, with its normal cut-offs, but for a tight one on pairs and looser ones on triples. The bases are jun-cc-pV(n+d)Z for H, B to F and Al to Cl, cc-pwCVnZ for the d block, and aug-cc-pwCVnZ less its highest diffuse shell for the heavier p block, with core potentials from Cu on. The d block's outer cores and the heavier p block's d shells are correlated, and other cores are frozen. On 14 small reactions of ours, the local approximation was 0.014 eV (0.6% of their mean size) from canonical CCSD(T) on average, and at most 0.04 eV (3%), and bound every complex a little too weakly.", "charges_and_bond_orders": "Charges, Wiberg's bond orders (both in intrinsic atomic orbitals) and frontier levels are ωB97M-V's in SMD. Atoms are numbered by their lines in that point's own structure, and angles are in degrees.", "free_energies": "A free energy adds to each method's energy the zero-point and thermal terms of a rigid rotor and harmonic oscillator, with Grimme's free-rotor entropy for soft modes, at 1 mol/L. Each state is the lowest arrangement that was found for it, with no symmetry number or entropy of conformers, so values are for one bond. Changes of conformer and of hydrogen bonds, the moves of protons away from an intermediate's centre or within the reactants' and products' complexes, and a metal's uptake of water are all taken to be fast.", "barriers_and_rates": "The barrier is the largest rise in free energy along the path, from the separate reactants, their complex, or any intermediate that is reached before that rise's top. B3LYP-D4, with estimated thermal terms, judges which minima off the path are so reached. But where such a minimum seemed deep enough to raise the barrier, and its way in lay within about 30 kJ/mol of that top, ωB97M-V at 25 °C settles it for all methods. Every method's barrier is along the path that is lowest by ωB97M-V, which needn't be its own lowest. Rates are Eyring's, with no tunnelling or recrossing. The continuum is that of pure water at 25 °C at every temperature, which is a rough stand-in for a hot or concentrated bath, and its own entropy is counted in the energy. Bringing molecules together costs a gas's entropy here, so a barrier from the separate reactants probably grows too fast with temperature, by roughly 15 kJ/mol in 100 K, and these rates give no reliable activation energy."}, "known_errors": "These calculations missed their check against measurements, in every method. On 31 measured rates of molecules in water, ωB97M-V's barriers are 13 kJ/mol (17%) off on average, which is over a hundredfold in rate. It orders 49 of 53 clearly different pairs of molecules' rates rightly, but its differences are about as far off as the measured ones are large. Against 19 etch rates of Si, Ge and their compounds, each taken as one site's barrier, it's 27 kJ/mol (30%) off, and orders only 16 of 21 clear pairs rightly, so it doesn't predict selectivities. Its 22 activation energies are 30 kJ/mol (51%) too low on average. No molecule tested an oxidation, fluoride's attack on Si, or any bond of Si or Ge but Si–O, and nothing tested HfO₂, ZrO₂, a low-k film or any III–V compound but AlN. For Si–N bonds, ωB97M-V's barriers are 38 kJ/mol (40%) too low on average against six etch rates of silicon nitride, and they wrongly make it faster than silica in dilute HF. In our own tests, three new searches in place of the one, with an earlier and less thorough way of following them up, moved 102 barriers by 4 kJ/mol (6%) on average, 13 of them by over 10, and by at most 26. Converging and vibrating the structures again in a triple-zeta basis on every atom moved 21 smaller cases' barriers by 1.2 kJ/mol (1.4%) on average, and by at most 4. The forces leave out the grid's response. Adding it, on a finer grid, moved 34 structures' free energies by 0.3 kJ/mol on average (0.4% of a typical barrier), and by at most 3.", "separate_reactants": {"about": "The zero of every level is the cluster alone at 1 mol/L, and the etchant together with its waters at 7.9 mol/L, which is pure water's 55.3 shared among such clusters, each in the continuum.", "cluster": {"centre": "Si2", "centre's_charge": 2.09, "centre's_neighbours": [{"atoms": "Si2–N5", "group": "NH(Si), which leaves", "length_ang": 1.665, "bond_order": 0.86, "charge": -1.22, "hydrogen_bonds_accepted": 0}, {"atoms": "Si2–F1", "group": "F", "length_ang": 1.595, "bond_order": 0.65, "charge": -0.57, "hydrogen_bonds_accepted": 0, "angle_from_the_leaving_atom": 115}, {"atoms": "Si2–F3", "group": "F", "length_ang": 1.59, "bond_order": 0.65, "charge": -0.57, "hydrogen_bonds_accepted": 0, "angle_from_the_leaving_atom": 111}, {"atoms": "Si2–F4", "group": "F", "length_ang": 1.592, "bond_order": 0.65, "charge": -0.57, "hydrogen_bonds_accepted": 0, "angle_from_the_leaving_atom": 113}], "highest_filled_eV": -10.574, "lowest_empty_eV": 0.729, "imaginary_modes_counted_as_real_per_cm": ["52i"]}, "etchant_with_its_waters": {"molecules": "7 H₂O", "highest_filled_eV": -11.264}}, "mechanism": "associative: the centre takes a new group, and the bond breaks afterwards", "lowest_path_found": [{"point": "the reactants' complex", "molecules": "Si₂H₄NF₃ + 7 H₂O", "free_energy_at_25_C_kJ_per_mol": {"ωB97M-V": 25.8, "PBE0-D3(BJ)": 22.7, "r²SCAN-D4": 21.4, "LC-ωPBE-D3(BJ)": 26.8, "ωB97M-V in C-PCM": 28.5}, "energy_without_thermal_terms_by_ωB97M-V_kJ_per_mol": -24.6, "centre": "Si2", "centre's_charge": 2.07, "centre's_neighbours": [{"atoms": "Si2–N5", "group": "NH(Si), which leaves", "length_ang": 1.666, "bond_order": 0.86, "charge": -1.23, "hydrogen_bonds_accepted": 1}, {"atoms": "Si2–F1", "group": "F", "length_ang": 1.595, "bond_order": 0.65, "charge": -0.57, "hydrogen_bonds_accepted": 0, "angle_from_the_leaving_atom": 115}, {"atoms": "Si2–F3", "group": "F", "length_ang": 1.595, "bond_order": 0.65, "charge": -0.57, "hydrogen_bonds_accepted": 0, "angle_from_the_leaving_atom": 113}, {"atoms": "Si2–F4", "group": "F", "length_ang": 1.59, "bond_order": 0.66, "charge": -0.57, "hydrogen_bonds_accepted": 0, "angle_from_the_leaving_atom": 112}]}, {"point": "saddle 1", "what": "Between the two ends of its descents, Si2–O13 forms and H23 moves from O13 to O9.", "unstable_mode_per_cm": "30i", "that_mode_mostly_changes": ["Si2–O13"], "free_energy_at_25_C_kJ_per_mol": {"ωB97M-V": 25.3, "PBE0-D3(BJ)": 25.6, "r²SCAN-D4": 24.2, "LC-ωPBE-D3(BJ)": 25.6, "ωB97M-V in C-PCM": 31.9}, "energy_without_thermal_terms_by_ωB97M-V_kJ_per_mol": -18.2, "note": "By ωB97M-V, with the thermal terms, it lies under a neighbouring minimum, and so is no barrier from that side.", "centre": "Si2", "centre's_charge": 2.07, "centre's_neighbours": [{"atoms": "Si2–N5", "group": "NH(Si), which leaves", "length_ang": 1.662, "bond_order": 0.87, "charge": -1.22, "hydrogen_bonds_accepted": 0}, {"atoms": "Si2–F1", "group": "F", "length_ang": 1.593, "bond_order": 0.65, "charge": -0.57, "hydrogen_bonds_accepted": 0, "angle_from_the_leaving_atom": 115}, {"atoms": "Si2–F3", "group": "F", "length_ang": 1.592, "bond_order": 0.65, "charge": -0.57, "hydrogen_bonds_accepted": 0, "angle_from_the_leaving_atom": 111}, {"atoms": "Si2–F4", "group": "F", "length_ang": 1.598, "bond_order": 0.64, "charge": -0.56, "hydrogen_bonds_accepted": 0, "angle_from_the_leaving_atom": 114}, {"atoms": "Si2–O13", "group": "OH₂", "length_ang": 3.325, "bond_order": 0, "charge": -0.78, "hydrogen_bonds_accepted": 2, "angle_from_the_leaving_atom": 64}], "other_imaginary_modes_counted_as_real_per_cm": ["3i"]}, {"point": "intermediate 1", "what": "an adduct", "molecules": "Si₂H₅NOF₃⁻ + H₃O⁺ + 5 H₂O", "free_energy_at_25_C_kJ_per_mol": {"ωB97M-V": 4.0, "PBE0-D3(BJ)": -1.0, "r²SCAN-D4": -7.1, "LC-ωPBE-D3(BJ)": -2.1, "ωB97M-V in C-PCM": 14.9}, "energy_without_thermal_terms_by_ωB97M-V_kJ_per_mol": -59.4, "centre": "Si2", "centre's_charge": 1.96, "centre's_neighbours": [{"atoms": "Si2–N5", "group": "NH(Si), which leaves", "length_ang": 1.741, "bond_order": 0.72, "charge": -1.18, "hydrogen_bonds_accepted": 1}, {"atoms": "Si2–F1", "group": "F", "length_ang": 1.644, "bond_order": 0.59, "charge": -0.6, "hydrogen_bonds_accepted": 0, "angle_from_the_leaving_atom": 121}, {"atoms": "Si2–F3", "group": "F", "length_ang": 1.714, "bond_order": 0.48, "charge": -0.64, "hydrogen_bonds_accepted": 0, "angle_from_the_leaving_atom": 90}, {"atoms": "Si2–F4", "group": "F", "length_ang": 1.726, "bond_order": 0.47, "charge": -0.63, "hydrogen_bonds_accepted": 1, "angle_from_the_leaving_atom": 91}, {"atoms": "Si2–O7", "group": "OH", "length_ang": 1.674, "bond_order": 0.68, "charge": -0.86, "hydrogen_bonds_accepted": 1, "angle_from_the_leaving_atom": 123}]}, {"point": "saddle 2", "what": "Between the two ends of its descents, H22 moves from O9 to N5.", "unstable_mode_per_cm": "981i", "that_mode_mostly_changes": ["N5–H22", "O9–H22"], "free_energy_at_25_C_kJ_per_mol": {"ωB97M-V": 7.1, "PBE0-D3(BJ)": 0.7, "r²SCAN-D4": -7.1, "LC-ωPBE-D3(BJ)": 0.8, "ωB97M-V in C-PCM": 13.8}, "energy_without_thermal_terms_by_ωB97M-V_kJ_per_mol": -50.0, "centre": "Si2", "centre's_charge": 1.98, "centre's_neighbours": [{"atoms": "Si2–N5", "group": "NH(Si), which leaves", "length_ang": 1.799, "bond_order": 0.61, "charge": -1.08, "hydrogen_bonds_accepted": 1}, {"atoms": "Si2–F1", "group": "F", "length_ang": 1.708, "bond_order": 0.49, "charge": -0.64, "hydrogen_bonds_accepted": 0, "angle_from_the_leaving_atom": 88}, {"atoms": "Si2–F3", "group": "F", "length_ang": 1.716, "bond_order": 0.48, "charge": -0.62, "hydrogen_bonds_accepted": 1, "angle_from_the_leaving_atom": 90}, {"atoms": "Si2–F4", "group": "F", "length_ang": 1.635, "bond_order": 0.6, "charge": -0.6, "hydrogen_bonds_accepted": 0, "angle_from_the_leaving_atom": 118}, {"atoms": "Si2–O12", "group": "OH", "length_ang": 1.653, "bond_order": 0.74, "charge": -0.89, "hydrogen_bonds_accepted": 1, "angle_from_the_leaving_atom": 123}], "other_changing_bonds": [{"atoms": "N5–H22", "length_ang": 1.298, "bond_order": 0.42}, {"atoms": "O9–H22", "length_ang": 1.224, "bond_order": 0.41}]}, {"point": "intermediate 2", "what": "an adduct", "molecules": "Si₂H₆NOF₃ + 6 H₂O", "free_energy_at_25_C_kJ_per_mol": {"ωB97M-V": -20.1, "PBE0-D3(BJ)": -15.9, "r²SCAN-D4": -24.5, "LC-ωPBE-D3(BJ)": -19.9, "ωB97M-V in C-PCM": -15.7}, "energy_without_thermal_terms_by_ωB97M-V_kJ_per_mol": -87.2, "centre": "Si2", "centre's_charge": 2.0, "centre's_neighbours": [{"atoms": "Si2–N5", "group": "NH₂(Si), which leaves", "length_ang": 1.95, "bond_order": 0.45, "charge": -0.95, "hydrogen_bonds_accepted": 0}, {"atoms": "Si2–F1", "group": "F", "length_ang": 1.681, "bond_order": 0.55, "charge": -0.61, "hydrogen_bonds_accepted": 1, "angle_from_the_leaving_atom": 176}, {"atoms": "Si2–F3", "group": "F", "length_ang": 1.633, "bond_order": 0.59, "charge": -0.6, "hydrogen_bonds_accepted": 0, "angle_from_the_leaving_atom": 86}, {"atoms": "Si2–F4", "group": "F", "length_ang": 1.632, "bond_order": 0.59, "charge": -0.59, "hydrogen_bonds_accepted": 0, "angle_from_the_leaving_atom": 88}, {"atoms": "Si2–O9", "group": "OH", "length_ang": 1.638, "bond_order": 0.74, "charge": -0.9, "hydrogen_bonds_accepted": 1, "angle_from_the_leaving_atom": 89}]}, {"point": "held point 1", "what": "No clearly lower saddle was found for this part, in which Si2–N5 breaks. So B3LYP-D4 held that bond at a series of lengths, and relaxed each structure from its neighbour, starting from an arrangement that the learned potential had searched for. This is that scan's highest point.", "scan's_lengths_ang": [1.96, 2.09, 2.25, 2.41, 2.57, 2.74, 2.9, 3.06, 3.22, 3.38, 3.54], "scan's_B3LYP-D4_energies_above_a_minimum_with_the_bond_whole_kJ_per_mol": [9.8, 12.2, 18.5, 23.5, 26.8, 29.1, 30.4, 31.6, 33.1, 34.9, 36.9], "free_energy_at_25_C_kJ_per_mol": {"ωB97M-V": -6.5, "PBE0-D3(BJ)": -7.0, "r²SCAN-D4": -15.2, "LC-ωPBE-D3(BJ)": -6.6, "ωB97M-V in C-PCM": -1.7}, "energy_without_thermal_terms_by_ωB97M-V_kJ_per_mol": -50.4, "centre": "Si2", "centre's_charge": 2.12, "centre's_neighbours": [{"atoms": "Si2–N5", "group": "NH₂(Si), which leaves", "length_ang": 3.536, "bond_order": 0, "charge": -1.02, "hydrogen_bonds_accepted": 0}, {"atoms": "Si2–F1", "group": "F", "length_ang": 1.593, "bond_order": 0.65, "charge": -0.57, "hydrogen_bonds_accepted": 0, "angle_from_the_leaving_atom": 173}, {"atoms": "Si2–F3", "group": "F", "length_ang": 1.589, "bond_order": 0.65, "charge": -0.57, "hydrogen_bonds_accepted": 0, "angle_from_the_leaving_atom": 73}, {"atoms": "Si2–F4", "group": "F", "length_ang": 1.592, "bond_order": 0.64, "charge": -0.57, "hydrogen_bonds_accepted": 0, "angle_from_the_leaving_atom": 70}, {"atoms": "Si2–O9", "group": "OH", "length_ang": 1.581, "bond_order": 0.86, "charge": -0.93, "hydrogen_bonds_accepted": 1, "angle_from_the_leaving_atom": 76}]}, {"point": "the products' complex", "molecules": "SiH₂O₂F₃⁻ + SiH₆N⁺ + 5 H₂O", "free_energy_at_25_C_kJ_per_mol": {"ωB97M-V": -45.3, "PBE0-D3(BJ)": -43.6, "r²SCAN-D4": -50.9, "LC-ωPBE-D3(BJ)": -45.7, "ωB97M-V in C-PCM": -39.5}, "energy_without_thermal_terms_by_ωB97M-V_kJ_per_mol": -112.5, "centre": "Si2", "centre's_charge": 1.99, "centre's_neighbours": [{"atoms": "Si2–N5", "group": "NH₃(Si), which leaves", "length_ang": 3.87, "bond_order": 0, "charge": -0.8, "hydrogen_bonds_accepted": 0}, {"atoms": "Si2–F1", "group": "F", "length_ang": 1.725, "bond_order": 0.47, "charge": -0.62, "hydrogen_bonds_accepted": 1}, {"atoms": "Si2–F3", "group": "F", "length_ang": 1.659, "bond_order": 0.56, "charge": -0.6, "hydrogen_bonds_accepted": 1}, {"atoms": "Si2–F4", "group": "F", "length_ang": 1.703, "bond_order": 0.51, "charge": -0.66, "hydrogen_bonds_accepted": 0}, {"atoms": "Si2–O9", "group": "OH", "length_ang": 1.66, "bond_order": 0.71, "charge": -0.9, "hydrogen_bonds_accepted": 1}, {"atoms": "Si2–O10", "group": "OH", "length_ang": 1.665, "bond_order": 0.72, "charge": -0.92, "hydrogen_bonds_accepted": 0}]}], "barrier": {"at_25_C_kJ_per_mol": {"ωB97M-V": 25.8, "PBE0-D3(BJ)": 25.6, "r²SCAN-D4": 24.2, "LC-ωPBE-D3(BJ)": 26.8, "ωB97M-V in C-PCM": 31.9}, "range_over_the_methods_kJ_per_mol": 7.7, "that_range_as_percent_of_ωB97M-V's_barrier": 30, "by_ωB97M-V_it_runs": "from the separate reactants to the reactants' complex", "its_parts_by_ωB97M-V_kJ_per_mol": {"energy_in_a_vacuum": -21.1, "the_continuum": -3.5, "zero_point_energy": 6.2, "thermal_enthalpy": 2.9, "minus_T_times_entropy": 41.2}, "the_same_rise_by_the_structures'_B3LYP-D4_kJ_per_mol": 19.6}, "rates": [{"celsius": 25, "barrier_by_ωB97M-V_kJ_per_mol": 25.8, "log10_of_the_rate_per_second_in_pure_water": {"ωB97M-V": 8.3, "PBE0-D3(BJ)": 8.3, "r²SCAN-D4": 8.5, "LC-ωPBE-D3(BJ)": 8.1, "ωB97M-V in C-PCM": 7.2}}, {"celsius": 80, "barrier_by_ωB97M-V_kJ_per_mol": 34.3, "log10_of_the_rate_per_second_in_pure_water": {"ωB97M-V": 7.8, "PBE0-D3(BJ)": 7.9, "r²SCAN-D4": 8.1, "LC-ωPBE-D3(BJ)": 7.6, "ωB97M-V in C-PCM": 7.0}}, {"celsius": 160, "barrier_by_ωB97M-V_kJ_per_mol": 46.7, "log10_of_the_rate_per_second_in_pure_water": {"ωB97M-V": 7.3, "PBE0-D3(BJ)": 7.5, "r²SCAN-D4": 7.7, "LC-ωPBE-D3(BJ)": 7.2, "ωB97M-V in C-PCM": 6.8}}], "another_path": {"mechanism": "associative: the centre takes a new group, and the bond breaks afterwards", "points": ["the reactants' complex", {"point": "held point 2", "what": "No lower saddle was found for this part, in which Si2–O7 forms. In its place this is the structure relaxed with Si2–O7 held apart, from which DFT falls to the bonded side when it's let go.", "force_left_on_that_bond_eV_per_ang": 0.03, "free_energy_at_25_C_kJ_per_mol": {"ωB97M-V": 26.7, "PBE0-D3(BJ)": 27.3, "r²SCAN-D4": 24.4, "LC-ωPBE-D3(BJ)": 29.2, "ωB97M-V in C-PCM": 34.6}, "energy_without_thermal_terms_by_ωB97M-V_kJ_per_mol": -24.3, "centre": "Si2", "centre's_charge": 2.07, "centre's_neighbours": [{"atoms": "Si2–N5", "group": "NH(Si), which leaves", "length_ang": 1.673, "bond_order": 0.84, "charge": -1.21, "hydrogen_bonds_accepted": 1}, {"atoms": "Si2–F1", "group": "F", "length_ang": 1.591, "bond_order": 0.66, "charge": -0.57, "hydrogen_bonds_accepted": 0, "angle_from_the_leaving_atom": 115}, {"atoms": "Si2–F3", "group": "F", "length_ang": 1.594, "bond_order": 0.65, "charge": -0.57, "hydrogen_bonds_accepted": 0, "angle_from_the_leaving_atom": 109}, {"atoms": "Si2–F4", "group": "F", "length_ang": 1.591, "bond_order": 0.66, "charge": -0.57, "hydrogen_bonds_accepted": 0, "angle_from_the_leaving_atom": 115}, {"atoms": "Si2–O7", "group": "OH₂", "length_ang": 3.369, "bond_order": 0.03, "charge": -0.84, "hydrogen_bonds_accepted": 0, "angle_from_the_leaving_atom": 78}]}, {"point": "intermediate 3", "what": "an adduct", "molecules": "Si₂H₆NOF₃ + 6 H₂O", "free_energy_at_25_C_kJ_per_mol": {"ωB97M-V": 1.0, "PBE0-D3(BJ)": -3.1, "r²SCAN-D4": -9.7, "LC-ωPBE-D3(BJ)": -5.1, "ωB97M-V in C-PCM": 7.9}, "energy_without_thermal_terms_by_ωB97M-V_kJ_per_mol": -57.0, "centre": "Si2", "centre's_charge": 1.97, "centre's_neighbours": [{"atoms": "Si2–N5", "group": "NH(Si), which leaves", "length_ang": 1.724, "bond_order": 0.76, "charge": -1.19, "hydrogen_bonds_accepted": 1}, {"atoms": "Si2–F1", "group": "F", "length_ang": 1.693, "bond_order": 0.5, "charge": -0.63, "hydrogen_bonds_accepted": 0, "angle_from_the_leaving_atom": 91}, {"atoms": "Si2–F3", "group": "F", "length_ang": 1.635, "bond_order": 0.6, "charge": -0.6, "hydrogen_bonds_accepted": 0, "angle_from_the_leaving_atom": 122}, {"atoms": "Si2–F4", "group": "F", "length_ang": 1.707, "bond_order": 0.49, "charge": -0.62, "hydrogen_bonds_accepted": 1, "angle_from_the_leaving_atom": 93}, {"atoms": "Si2–O8", "group": "OH₂", "length_ang": 1.721, "bond_order": 0.57, "charge": -0.74, "hydrogen_bonds_accepted": 0, "angle_from_the_leaving_atom": 123}]}, {"point": "saddle 3", "what": "Between the two ends of its descents, H20 moves from O8 to O7.", "unstable_mode_per_cm": "472i", "that_mode_mostly_changes": ["O8–H20", "O7–H20"], "free_energy_at_25_C_kJ_per_mol": {"ωB97M-V": 0.4, "PBE0-D3(BJ)": -5.9, "r²SCAN-D4": -13.9, "LC-ωPBE-D3(BJ)": -7.4, "ωB97M-V in C-PCM": 9.0}, "energy_without_thermal_terms_by_ωB97M-V_kJ_per_mol": -53.0, "note": "By ωB97M-V, with the thermal terms, it lies under a neighbouring minimum, and so is no barrier from that side.", "centre": "Si2", "centre's_charge": 1.96, "centre's_neighbours": [{"atoms": "Si2–N5", "group": "NH(Si), which leaves", "length_ang": 1.73, "bond_order": 0.74, "charge": -1.18, "hydrogen_bonds_accepted": 1}, {"atoms": "Si2–F1", "group": "F", "length_ang": 1.702, "bond_order": 0.49, "charge": -0.64, "hydrogen_bonds_accepted": 0, "angle_from_the_leaving_atom": 91}, {"atoms": "Si2–F3", "group": "F", "length_ang": 1.64, "bond_order": 0.6, "charge": -0.6, "hydrogen_bonds_accepted": 0, "angle_from_the_leaving_atom": 121}, {"atoms": "Si2–F4", "group": "F", "length_ang": 1.72, "bond_order": 0.48, "charge": -0.62, "hydrogen_bonds_accepted": 1, "angle_from_the_leaving_atom": 92}, {"atoms": "Si2–O8", "group": "OH", "length_ang": 1.695, "bond_order": 0.63, "charge": -0.8, "hydrogen_bonds_accepted": 1, "angle_from_the_leaving_atom": 123}], "other_changing_bonds": [{"atoms": "O7–H20", "length_ang": 1.185, "bond_order": 0.44}, {"atoms": "O8–H20", "length_ang": 1.226, "bond_order": 0.39}]}, "intermediate 1", "saddle 2", "intermediate 2", "held point 1", "the products' complex"], "barrier_at_25_C_kJ_per_mol": {"ωB97M-V": 26.7, "PBE0-D3(BJ)": 27.3, "r²SCAN-D4": 24.4, "LC-ωPBE-D3(BJ)": 29.2, "ωB97M-V in C-PCM": 34.6}}, "ways_into_side_wells": [{"from": "intermediate 2", "to": "an adduct", "point": "saddle 4", "what": "Between the two ends of its descents, Si2–O10 forms.", "unstable_mode_per_cm": "95i", "that_mode_mostly_changes": ["Si2–O10"], "free_energy_at_25_C_kJ_per_mol": {"ωB97M-V": 2.0, "PBE0-D3(BJ)": 9.7, "r²SCAN-D4": 1.4, "LC-ωPBE-D3(BJ)": 3.2, "ωB97M-V in C-PCM": 7.2}, "energy_without_thermal_terms_by_ωB97M-V_kJ_per_mol": -62.3, "centre": "Si2", "centre's_charge": 1.98, "centre's_neighbours": [{"atoms": "Si2–N5", "group": "NH₂(Si), which leaves", "length_ang": 1.943, "bond_order": 0.46, "charge": -0.94, "hydrogen_bonds_accepted": 0}, {"atoms": "Si2–F1", "group": "F", "length_ang": 1.668, "bond_order": 0.56, "charge": -0.62, "hydrogen_bonds_accepted": 0, "angle_from_the_leaving_atom": 170}, {"atoms": "Si2–F3", "group": "F", "length_ang": 1.636, "bond_order": 0.58, "charge": -0.61, "hydrogen_bonds_accepted": 0, "angle_from_the_leaving_atom": 92}, {"atoms": "Si2–F4", "group": "F", "length_ang": 1.655, "bond_order": 0.56, "charge": -0.6, "hydrogen_bonds_accepted": 0, "angle_from_the_leaving_atom": 85}, {"atoms": "Si2–O9", "group": "OH", "length_ang": 1.663, "bond_order": 0.71, "charge": -0.89, "hydrogen_bonds_accepted": 1, "angle_from_the_leaving_atom": 87}, {"atoms": "Si2–O10", "group": "OH₂", "length_ang": 2.794, "bond_order": 0.09, "charge": -0.81, "hydrogen_bonds_accepted": 0, "angle_from_the_leaving_atom": 87}]}], "net_reaction": {"about": "That bond's reaction with the neutral reagent, between separate molecules in the continuum with no explicit water, each at 1 mol/L but for water, which is pure. Against eight measured equilibria, ωB97M-V's net reactions are 28 kJ/mol (109%) too favourable for the four in which HF replaces a borate's OH, and 6 (47%) off on average for the rest.", "smiles": "F[Si](F)(F)N[SiH3] + O >> N[SiH3] + O[Si](F)(F)F", "free_energy_at_25_C_kJ_per_mol": {"ωB97M-V": -30.4, "PBE0-D3(BJ)": -28.5, "r²SCAN-D4": -34.3, "LC-ωPBE-D3(BJ)": -26.5, "CCSD(T)": -30.7, "ωB97M-V in C-PCM": -35.9}, "energy_without_thermal_terms_by_ωB97M-V_kJ_per_mol": -14.7}, "other_saddles_or_held_points": {"about": "These are the structures' own B3LYP-D4 energies, with no thermal terms, above the reactants' complex. None is on the paths above.", "list": [{"between": ["an adduct", "an adduct"], "is_a_saddle": true, "energy_kJ_per_mol": -48.1, "changing_bonds_ang": ["O–H 1.28", "O–H 1.14"]}, {"between": ["the products' complex", "an adduct"], "is_a_saddle": true, "energy_kJ_per_mol": -19.1, "changing_bonds_ang": ["Si–N 3.13"]}, {"between": ["the products' complex", "an adduct"], "is_a_saddle": true, "energy_kJ_per_mol": -14.4, "changing_bonds_ang": ["Si–N 2.90"]}]}, "starts_in_the_search": 8960, "doubts": ["Some of these results are doubtful; see the notes after them."], "series": ["Si–NHSiH₃, with NH₂ or F on the centre, in which what changes is the number of F groups on the centre", "Si–NHSiH₃, with OH or F on the centre, in which what changes is the number of F groups on the centre", "SiF–NHSiH₃, with F or NHSiH₃ on the centre, in which what changes is the number of NHSiH₃ groups on the centre", "SiF₃ bound to N, in which what changes is the group that leaves", "SiF₃ bound to SiH₃ through a bridge, in which what changes is the bridge", "SiF₃–NHSiH₃ with each etchant"], "structures_ang": {"the separate cluster": ["F -2.493 -0.786 0.443", "Si -0.960 -1.150 0.191", "F -0.866 -1.523 -1.352", "F -0.737 -2.488 1.025", "N 0.131 0.044 0.590", "Si 0.981 1.204 -0.412", "H 0.312 0.137 1.595", "H 0.671 2.580 0.040", "H 0.517 0.998 -1.800", "H 2.444 0.985 -0.320"], "the reactants' complex": ["F -1.771 2.362 1.807", "Si -0.878 1.338 2.642", "F -1.243 1.669 4.159", "F 0.629 1.792 2.413", "N -1.109 -0.265 2.253", "Si -2.302 -1.393 2.865", "O 0.546 1.778 -3.735", "O 1.042 -1.517 0.847", "O 0.089 2.087 -1.054", "O -1.764 0.023 -0.842", "O 2.011 -0.419 -2.842", "O 2.358 0.620 -0.258", "O 0.064 -1.883 -1.668", "H 2.001 -0.139 0.265", "H -3.384 -0.592 3.482", "H -2.832 -2.199 1.741", "H -1.707 -2.303 3.873", "H 1.078 2.516 -4.068", "H 0.362 1.998 -2.785", "H 0.689 -1.820 -0.026", "H 1.503 -2.278 1.231", "H 3.126 0.948 0.233", "H -0.131 -2.713 -2.129", "H -1.794 -0.111 0.121", "H -1.189 -0.707 -1.170", "H 2.306 -0.041 -1.984", "H 1.542 0.332 -3.277", "H -0.606 1.394 -0.956", "H 0.903 1.658 -0.709", "H -0.304 -0.719 1.771", "H 0.764 -1.417 -2.201"], "saddle 1": ["F -0.948 -0.490 0.064", "Si -1.061 -0.638 -1.518", "F -2.498 -1.262 -1.799", "F -0.009 -1.785 -1.876", "N -0.843 0.770 -2.372", "Si -1.889 1.713 -3.404", "O -0.563 -2.773 2.208", "O -0.752 1.770 2.527", "O 2.525 -0.747 0.930", "O 0.245 2.897 0.245", "O 1.449 -3.260 0.329", "O 0.808 -0.441 3.070", "O 1.786 0.993 -0.980", "H 0.094 1.161 -2.201", "H -1.271 1.881 -4.741", "H -2.113 3.056 -2.815", "H -3.172 0.988 -3.521", "H -0.755 -3.471 2.855", "H -1.416 -2.579 1.788", "H -0.397 2.200 1.708", "H -0.679 2.445 3.218", "H 1.960 -0.562 1.720", "H 2.086 0.345 -0.282", "H 0.821 2.232 -0.210", "H -0.480 3.062 -0.377", "H 2.237 -1.649 0.655", "H 1.036 -3.135 -0.539", "H 0.261 -1.223 2.847", "H 0.232 0.341 2.893", "H 0.708 -3.165 0.970", "H 2.597 1.325 -1.392"], "intermediate 1": ["F 0.962 -0.470 -3.332", "Si 0.447 -0.385 -1.772", "F -1.109 0.071 -2.327", "F 2.029 -0.851 -1.266", "N -0.244 -1.776 -0.986", "Si -1.804 -2.454 -1.369", "O 0.654 1.092 -1.012", "O 4.087 -0.011 0.280", "O -1.400 2.749 -0.569", "O 2.233 1.705 0.856", "O 0.914 0.895 2.886", "O -2.885 0.974 0.888", "O -0.866 -0.754 1.664", "H 0.439 -2.454 -0.648", "H -1.869 -3.775 -0.691", "H -2.017 -2.673 -2.822", "H -2.911 -1.614 -0.854", "H -0.584 -1.123 0.790", "H -0.136 1.696 -0.957", "H 4.305 -0.644 0.981", "H 3.031 1.085 0.745", "H -2.004 2.145 -0.066", "H -1.905 3.017 -1.352", "H 1.598 1.465 0.065", "H 1.729 1.414 1.708", "H 0.246 0.284 2.479", "H 0.398 1.605 3.299", "H -3.456 0.457 0.298", "H -2.206 0.329 1.199", "H 3.458 -0.480 -0.311", "H -1.136 -1.520 2.195"], "saddle 2": ["F -1.961 1.788 -0.759", "Si -1.883 0.126 -0.373", "F -1.827 -1.524 0.094", "F -3.514 0.031 -0.446", "N -1.146 0.581 1.203", "Si -1.633 2.106 2.000", "O 2.290 0.549 -1.408", "O 2.133 -1.479 2.207", "O 1.360 0.776 1.046", "O 0.407 -2.987 0.733", "O 1.155 -1.954 -1.808", "O -0.989 -0.225 -1.719", "O 0.340 1.801 -3.033", "H -1.202 -0.203 1.862", "H -0.868 3.226 1.418", "H -3.088 2.332 1.877", "H -1.275 1.944 3.429", "H 1.712 0.728 0.099", "H 1.695 1.061 -1.997", "H 1.500 -2.098 1.767", "H 1.914 -1.512 3.151", "H 0.140 0.677 1.060", "H 1.702 -0.042 1.516", "H 1.079 -2.449 -0.966", "H 0.192 -3.909 0.941", "H 2.031 -0.390 -1.570", "H 0.319 -1.434 -1.833", "H -0.651 0.546 -2.230", "H -0.452 -2.538 0.585", "H 0.074 2.716 -2.849", "H 0.443 1.755 -3.997"], "intermediate 2": ["F -2.911 0.721 -0.322", "Si -1.635 0.997 0.735", "F -1.231 2.349 -0.088", "F -2.660 1.186 1.991", "N -0.185 1.456 1.957", "Si -0.013 0.553 3.514", "O -1.278 -2.006 -1.702", "O -1.594 0.456 -2.946", "O -0.910 -0.449 0.476", "O 1.443 -2.110 -1.783", "O 1.689 -1.367 0.837", "O 2.070 1.301 0.134", "O 1.169 0.643 -2.356", "H -0.284 2.455 2.179", "H -0.493 -0.826 3.318", "H -0.832 1.274 4.509", "H 1.417 0.573 3.887", "H -1.763 -2.844 -1.741", "H -1.574 -0.480 -2.642", "H -2.172 0.885 -2.293", "H 0.203 0.707 -2.537", "H 2.086 -0.483 0.681", "H -1.224 -1.023 -0.268", "H 2.045 -2.793 -2.113", "H -0.319 -2.226 -1.802", "H 1.666 -1.971 -0.827", "H 0.729 -1.159 0.815", "H 2.803 1.930 0.071", "H 1.740 1.163 -0.793", "H 0.689 1.409 1.392", "H 1.331 -0.322 -2.282"], "held point 1": ["F 1.930 4.192 -1.345", "Si 0.948 3.000 -0.956", "F -0.521 3.595 -1.056", "F 1.244 2.736 0.585", "N -1.261 0.532 0.281", "Si -2.024 1.197 1.670", "O 2.379 -0.652 -0.703", "O 1.810 -0.056 1.902", "O 1.223 1.752 -1.887", "O -0.464 0.141 -2.861", "O -0.151 -1.774 2.693", "O -1.302 -2.920 0.508", "O 0.216 -2.149 -1.582", "H -0.548 -0.184 0.398", "H -2.954 0.289 2.405", "H -2.819 2.375 1.239", "H -0.976 1.620 2.630", "H 1.650 -1.243 -1.003", "H 1.481 0.855 1.868", "H 2.030 -0.275 0.959", "H -0.363 -2.452 -0.828", "H 0.573 -1.152 2.423", "H 0.508 1.116 -2.288", "H -0.321 0.022 -3.813", "H 2.184 0.196 -1.143", "H -0.268 -0.741 -2.446", "H 0.273 -2.419 3.280", "H -0.894 -2.508 1.313", "H -2.176 -2.506 0.434", "H -1.804 0.353 -0.560", "H 0.395 -2.938 -2.115"], "the products' complex": ["F -0.536 0.619 2.834", "Si 1.024 0.011 2.418", "F 1.216 1.348 1.454", "F 2.590 -0.490 1.975", "N 1.086 0.776 -1.375", "Si 2.048 1.496 -2.741", "O -2.533 1.146 1.098", "O -1.704 0.955 -1.499", "O 0.383 -1.342 1.701", "O 1.439 0.106 4.028", "O -1.585 -1.855 -1.593", "O -2.273 -1.678 1.116", "O 1.113 -1.978 -0.814", "H 1.220 -0.261 -1.277", "H 3.464 1.207 -2.447", "H 1.574 0.822 -3.964", "H 1.752 2.940 -2.738", "H -2.163 1.578 -2.083", "H -3.185 1.781 1.430", "H -2.048 1.122 -0.586", "H 0.049 0.918 -1.484", "H -0.602 -1.416 1.619", "H 1.325 1.175 -0.452", "H 2.350 -0.166 4.207", "H -1.808 1.124 1.760", "H -0.626 -2.000 -1.443", "H -1.669 -0.882 -1.697", "H -2.598 -0.755 1.141", "H -2.100 -1.837 0.158", "H 0.956 -1.857 0.158", "H 1.843 -2.609 -0.905"], "held point 2": ["F 0.162 -2.631 2.891", "Si 0.522 -1.083 2.972", "F 1.401 -0.904 4.290", "F -0.853 -0.343 3.279", "N 1.370 -0.475 1.665", "Si 3.055 0.030 1.589", "O -1.643 -1.599 0.443", "O 0.570 1.538 -1.763", "O -1.320 -1.572 -3.095", "O -2.023 1.034 -2.667", "O 0.696 -1.108 -1.198", "O -2.496 1.045 0.099", "O -0.026 2.127 0.908", "H 1.011 -0.756 0.735", "H 3.977 -1.131 1.558", "H 3.211 0.819 0.349", "H 3.342 0.856 2.782", "H -0.871 -1.606 -0.150", "H -1.961 -2.194 -2.718", "H 0.420 1.889 -0.859", "H -0.327 1.503 -2.163", "H -1.986 -0.679 0.359", "H -0.589 -1.533 -2.435", "H -1.879 0.086 -2.917", "H -2.529 1.435 -3.389", "H 0.750 -0.140 -1.432", "H 1.536 -1.501 -1.476", "H -1.700 1.512 0.430", "H -2.423 1.102 -0.879", "H 0.164 2.902 1.460", "H 0.435 1.378 1.333"], "intermediate 3": ["F 1.087 -2.415 0.805", "Si 1.339 -0.779 1.158", "F 2.371 -1.182 2.361", "F 1.476 0.863 1.606", "N 1.880 -0.470 -0.450", "Si 2.343 -1.675 -1.622", "O -2.013 -2.426 0.996", "O -0.316 -0.691 1.622", "O -2.410 -1.668 -1.531", "O -0.683 0.404 -1.788", "O -1.259 2.686 -0.299", "O -1.663 1.393 2.030", "O 1.348 3.222 0.193", "H 2.271 0.458 -0.614", "H 2.952 -0.943 -2.761", "H 1.167 -2.428 -2.119", "H 3.337 -2.647 -1.102", "H -2.216 -2.196 0.043", "H -2.840 -2.287 1.483", "H -1.008 -1.446 1.392", "H -0.816 0.203 1.820", "H -2.130 -2.328 -2.184", "H -1.781 -0.906 -1.646", "H 0.149 0.145 -1.341", "H -0.970 1.219 -1.317", "H -0.328 3.016 -0.194", "H -1.789 3.442 -0.595", "H -1.329 1.946 2.753", "H -1.582 1.947 1.208", "H 1.492 2.385 0.680", "H 1.922 3.159 -0.587"], "saddle 3": ["F 1.028 -2.412 0.826", "Si 1.281 -0.764 1.167", "F 2.342 -1.168 2.349", "F 1.489 0.892 1.583", "N 1.808 -0.484 -0.457", "Si 2.248 -1.713 -1.609", "O -2.088 -2.202 1.035", "O -0.341 -0.663 1.651", "O -2.470 -1.604 -1.438", "O -0.732 0.414 -1.774", "O -1.248 2.717 -0.306", "O -1.648 1.540 2.116", "O 1.381 3.206 0.130", "H 2.216 0.434 -0.635", "H 2.848 -1.009 -2.772", "H 1.063 -2.469 -2.082", "H 3.244 -2.684 -1.091", "H -2.254 -2.035 0.038", "H -1.799 -3.125 1.127", "H -1.204 -1.481 1.355", "H -0.766 0.227 1.873", "H -2.200 -2.299 -2.058", "H -1.832 -0.849 -1.591", "H 0.098 0.138 -1.330", "H -0.998 1.239 -1.305", "H -0.308 3.026 -0.222", "H -1.758 3.474 -0.633", "H -1.277 2.117 2.801", "H -1.570 2.053 1.272", "H 1.510 2.377 0.637", "H 1.937 3.107 -0.657"], "saddle 4": ["F 1.584 -1.866 1.920", "Si 0.090 -1.590 1.232", "F -0.351 -3.158 1.085", "F -0.518 -1.202 2.722", "N -1.614 -0.959 0.545", "Si -3.096 -1.188 1.554", "O -0.116 -0.352 -2.679", "O 2.490 1.872 -0.275", "O 0.738 -1.117 -0.225", "O 0.717 1.081 1.761", "O -1.472 1.918 0.213", "O 3.429 -0.778 -0.659", "O 0.229 2.218 -1.907", "H -1.745 -1.384 -0.381", "H -3.063 -2.530 2.162", "H -3.121 -0.110 2.560", "H -4.252 -1.066 0.637", "H -1.049 -0.589 -2.791", "H 0.077 1.326 -2.317", "H 2.874 1.001 -0.503", "H 0.134 -0.699 -1.786", "H 1.719 -1.086 -0.296", "H 1.769 2.017 -0.927", "H 1.394 1.343 1.097", "H -0.094 1.515 1.428", "H -2.256 2.486 0.223", "H -1.536 0.061 0.347", "H 3.754 -1.104 -1.513", "H 4.078 -1.085 -0.006", "H -0.955 2.163 -0.592", "H 0.164 2.862 -2.628"]}, "notes_on_the_results": {"doubts": ["For saddle 1: the surface is so flat that the vibrations don't confirm it as a saddle.", "The highest point of the climb is the reactants' complex, and no saddle, so the barrier is only a rough one."]}, "run_times": ["search by a learned potential (OrbMol-v2) plus a model of solvation (31 atoms): 640 s on 32 vCPUs (AMD EPYC).", "convergence of saddles, with the descents to their ends, by B3LYP-D4 in C-PCM water, in PySCF, 9 runs (31 atoms): 344 to 854 s each on 16 vCPUs (AMD EPYC, Intel Xeon).", "relaxation of the lowest candidates by B3LYP-D4 in C-PCM water, in PySCF, 7 runs (31 atoms): 431 to 640 s each on 16 vCPUs (AMD EPYC, Intel Xeon).", "vibrations by B3LYP-D4 in C-PCM water, in PySCF, 12 runs (31 atoms): 708 to 1,200 s each on 32 vCPUs (AMD EPYC, Intel Xeon).", "def2-TZVPD single points in PySCF, in four functionals in SMD water, and in ωB97M-V also in C-PCM and a vacuum, 14 runs (31 atoms): 673 to 1,041 s each on 8 vCPUs (AMD EPYC, Intel Xeon).", "search by a learned potential (OrbMol-v2) plus a model of solvation, 3 runs (21 to 31 atoms): 425 to 1,462 s each on 16 vCPUs (AMD EPYC).", "relaxed scan of a bond by B3LYP-D4 in C-PCM water, in PySCF (31 atoms): 604 s on 16 vCPUs (AMD EPYC).", "search by a learned potential (OrbMol-v2) plus a model of solvation, 4 runs (3 to 10 atoms): 10 to 213 s each on 4 vCPUs (AMD EPYC).", "relaxation of the lowest candidates by B3LYP-D4 in C-PCM water, in PySCF, 5 runs (3 to 21 atoms): 16 to 242 s each on 4 vCPUs (AMD EPYC).", "vibrations by B3LYP-D4 in C-PCM water, in PySCF, 4 runs (3 to 10 atoms): 7 to 110 s each on 4 vCPUs (AMD EPYC).", "vibrations by B3LYP-D4 in C-PCM water, in PySCF (21 atoms): 243 s on 16 vCPUs (AMD EPYC).", "def2-TZVPD single points in PySCF, in four functionals in SMD water, and in ωB97M-V also in C-PCM and a vacuum, 5 runs (3 to 21 atoms): 18 to 243 s each on 4 vCPUs (AMD EPYC)."]}